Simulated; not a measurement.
{"formula": "NiTiO3", "space_group": "R-3", "property": "the optical frequencies, with the atoms that move in each", "method": {"name": "lattice dynamics at Γ, starting from the crystal as relaxed in rVV10", "program": "VASP 6.6.1", "run_in": "rVV10", "as_run": ["VASP calculated the vibrations at Γ from displacements in rVV10, for the relaxed crystal, in its magnetic order."], "in_general": "The harmonic frequencies at the zone centre of the primitive cell are calculated in the ground state's own method and magnetic order, for a metal or an insulator. They leave out the longitudinal shift, anharmonicity and the rest of the zone, so they can't show that a crystal is stable. Against 15 or more crystals' measurements, r²SCAN's and HSE06's highest frequency was typically 2 or 3% off, more if soft. Our DFT code gives the force constants, or VASP the forces on displaced atoms, from which our own scripts take them. The scripts impose the crystal's symmetry and the acoustic sum rule, and find the modes."}, "notes": ["VASP calculated the vibrations at Γ from displacements in rVV10, for the relaxed crystal, in its magnetic order."], "values": {"lowest_optical_vibration_at_Γ_in_cm⁻¹": 185, "highest_vibration_at_Γ_without_the_longitudinal_shift_in_cm⁻¹": 650}, "structure": {"cell": {"a": 5.084, "c": 13.871}, "sites": [["Ni", "6c", 0, 0, 0.1507], ["Ti", "6c", 0, 0, 0.3574], ["O", "18f", 0.0129, 0.6981, 0.2527]], "relaxed_in": "rVV10", "starting_structure": "a measured one from the Crystallography Open Database"}, "notes_on_the_results": {"notes": ["Optical vibrations at Γ in cm⁻¹, each with the element that has the largest share of its kinetic energy: 185 (82% Ni), 219 (×2, 89% Ni), 225 (×2, 47% Ti), 227 (81% Ti), 274 (×2, 95% O), 275 (54% Ni), 294 (×2, 79% O), 312 (×2, 50% Ti), 343 (53% O), 375 (99% O), 403 (×2, 94% O), 434 (×2, 73% O), 445 (97% O), 456 (78% O), 521 (×2, 86% O), 579 (×2, 86% O), 631 (96% O), 650 (98% O). In a polar crystal these are the transverse frequencies.", "Each element's frequency in cm⁻¹, if one of its atoms moved in every primitive cell, all in step, with the other atoms held, as a root mean square over sites and directions: Ni 218, Ti 318 and O 433. The root mean square of all the frequencies at Γ, with the three acoustic ones as zero, is 377 cm⁻¹."]}, "run_times": {"this_calculation": ["VASP, rVV10 forces in one displaced cell for Γ phonons, 10 runs (10 atoms, 6×6×6 k-mesh, spin-polarised): 5.8 to 8.9 min each on 16 vCPUs (AMD EPYC), summing to 68 min."]}}